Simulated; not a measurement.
{"formula": "Ca2RhIrGe4", "space_group": "Amm2", "property": "electric field gradients and quadrupole couplings", "method": {"name": "r²SCAN", "program": "dft", "known_error": "These runs use's own PAW data, which differ from the ground state's."}, "notes": ["The gradients are for atoms at rest. Vzz is the tensor's principal value of largest size. A coupling is the size of eQVzz/h, for the isotope's tabulated quadrupole moment Q (Stone, IAEA, INDC(NDS)-0833, 2021). A site's number counts its element's sites in the structure's order.", "Spin–orbit coupling is left out, which can move the gradients at and beside Ir. In our tests it moved some heavy elements' by next to nothing, and Bi's in Bi₂Se₃ by over half."], "caution": "Some of these results are doubtful; see the notes after them.", "values": {"sites": {"Ca1": {"Vzz_1e21_V_per_m2": -2.38, "asymmetry": 0.95, "isotope": "43Ca", "quadrupole_coupling_size_MHz": 2.35, "highest_NQR_line_MHz": 0.455}, "Ca2": {"Vzz_1e21_V_per_m2": -2.91, "asymmetry": 0.65, "isotope": "43Ca", "quadrupole_coupling_size_MHz": 2.88, "highest_NQR_line_MHz": 0.589}, "Rh": {"Vzz_1e21_V_per_m2": -3.84, "asymmetry": 0.22}, "Ir": {"Vzz_1e21_V_per_m2": -12.6, "asymmetry": 0.61, "Vzz_axis": "along b", "isotope": "191Ir", "quadrupole_coupling_size_MHz": 248, "highest_NQR_line_MHz": 131}, "Ge1": {"Vzz_1e21_V_per_m2": 9.01, "asymmetry": 0.57, "isotope": "73Ge", "quadrupole_coupling_size_MHz": 42.7, "highest_NQR_line_MHz": 6.93}, "Ge2": {"Vzz_1e21_V_per_m2": 10.4, "asymmetry": 0.39, "isotope": "73Ge", "quadrupole_coupling_size_MHz": 49.4, "highest_NQR_line_MHz": 8.14}}}, "structure": {"cell": {"a": 6.945, "b": 4.081, "c": 10.734}, "sites": [["Ca", "2a", 0, 0, 0], ["Ca", "2b", 0.5, 0, 0.1319], ["Rh", "2a", 0, 0, 0.2754], ["Ir", "2b", 0.5, 0, 0.8559], ["Ge", "4c", 0.1997, 0, 0.7174], ["Ge", "4c", 0.2978, 0, 0.4107]], "relaxed_in": "r²SCAN", "starting_structure": "a calculated one from the Open Quantum Materials Database"}, "ground_state": {"method": "r²SCAN", "program": "dft", "energy_above_hull_meV_per_atom": 77, "magnetic_order": "none"}, "notes_on_the_results": {"notes": ["By Löwdin's projections in the DFT code, Ir's d orbitals hold 8.12 electrons, and dxy + dx²−y² − (dxz + dyz)/2 − dz² is 0.00, with z along the axis of Vzz. These counts move charge from anions to cations, so they compare only between sites with like neighbours, and to about 0.03 electron. A positive imbalance makes Vzz more positive, but uneven p orbitals, which aren't counted, often outweigh it.", "The gradient at Ir is less sure than the known error says.", "At Ca1, Ca2, Rh, Ge1 and Ge2, a coarser mesh of k-points may change the gradient by up to a quarter, or by 0.04 × 10²¹ V/m² where it is small.", "Where the asymmetry is near 1, Vzz's sign and axis say little."]}, "run_times": {"this_property": ["r²SCAN single point with electric field gradients (8 atoms, 2,700 k-points): 3.0 min on 4 vCPUs (Intel Xeon).", "r²SCAN single point with electric field gradients on a coarser k-mesh as a check (8 atoms, 1,344 k-points): 2.2 min on 4 vCPUs (Intel Xeon).", "r²SCAN single point (8 atoms, 576 k-points): 46 s on 4 vCPUs (AMD EPYC).", "Together these used 24 vCPU-minutes."]}}